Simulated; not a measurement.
{"formula": "CH8AsN3O4", "space_group": "P2_1/c", "property": "orbital make-up of the electronic states", "method": {"name": "r²SCAN+rVV10, with Löwdin's projections of the states", "program": "our DFT code", "known_error": "In our tests on 61 crystals, our DFT code and VASP agreed within 0.05 eV on a centre and 1 point on a share nine times in ten, but another choice of orbitals often changes a share by 10 to 60% of itself, and typically moves a centre by 0.1 eV, or by 0.3 for an early metal's d and 0.7 for a metal's p."}, "notes": ["Our DFT code projects the states on free atoms' orbitals, made orthogonal by Löwdin's method, and our own script averages over energy, so counts and shares are approximate.", "A shell's centre is the mean energy of the middle 80% of its filled states, over all its element's atoms, and its marks are the means around their 10% and 90% points. Its count includes its share of the bonds, so a formally empty shell has one too.", "What a shell has below the lowest energy that is counted, as in the 2s bands of N, O and F, is left out, so its count can be short.", "Energies are from the valence-band top, and states are counted down to −12 eV, or −17 for As 4s. A shell may have gaps between its marks, so its centre is a mean and needn't be a level. Weight in a distant band can pull a mark far out, and the centre too.", "The shares of the highest filled and the lowest empty state are means over any states that are degenerate with them. Those within 0.3 eV can differ, since a flatter band nearby can outweigh that state.", "The rest of the states lies in shells that aren't named, such as most elements' outer s, or in no orbital, as between the atoms.", "The remaining notes are on the crystal's structure and ground state.", "In a crystal of molecules, the gap in r²SCAN+rVV10 was typically 35 to 45% narrower than by G₀W₀ in our tests."], "structure": {"cell": {"a": 5.968, "b": 13.267, "c": 7.753, "beta": 91.72}, "sites": [["C", "4e", 0.1065, 0.1197, 0.0472], ["H", "4e", 0.0887, 0.1475, 0.3025], ["H", "4e", 0.0895, 0.1032, 0.7882], ["H", "4e", 0.139, 0.6668, 0.6283], ["H", "4e", 0.1466, 0.6849, 0.318], ["H", "4e", 0.2604, 0.5369, 0.0636], ["H", "4e", 0.3862, 0.0618, 0.173], ["H", "4e", 0.3811, 0.0599, 0.9454], ["H", "4e", 0.4594, 0.2192, 0.3591], ["As", "4e", 0.4661, 0.6325, 0.8903], ["O", "4e", 0.2186, 0.5888, 0.9743], ["O", "4e", 0.3835, 0.7249, 0.7582], ["O", "4e", 0.3883, 0.0409, 0.7013], ["O", "4e", 0.368, 0.1746, 0.4384], ["N", "4e", 0.0012, 0.1465, 0.1886], ["N", "4e", 0.0095, 0.1305, 0.8917], ["N", "4e", 0.3111, 0.0797, 0.0583]], "relaxed_in": "r²SCAN+rVV10", "starting_structure": "a measured one from the Crystallography Open Database"}, "values": {"filled_shells": {"C 2p": {"electrons_per_atom": 1.8, "centre_eV": -5.96, "lower_mark_eV": -8.5, "upper_mark_eV": -4.3}, "H 1s": {"electrons_per_atom": 0.5, "centre_eV": -7.12, "lower_mark_eV": -9.9, "upper_mark_eV": -5.4}, "As 4s": {"electrons_per_atom": 0.6, "centre_eV": -9.01, "lower_mark_eV": -9.5, "upper_mark_eV": -6.4}, "As 4p": {"electrons_per_atom": 1.2, "centre_eV": -4.91, "lower_mark_eV": -7.3, "upper_mark_eV": -2.8}, "O 2p": {"electrons_per_atom": 5.0, "centre_eV": -2.71, "lower_mark_eV": -6.9, "upper_mark_eV": -0.9}, "N 2p": {"electrons_per_atom": 4.2, "centre_eV": -4.76, "lower_mark_eV": -9.2, "upper_mark_eV": -0.2}}, "shares_within_0.3_eV_of_the_valence_band_top_percent": {"N 2p": 95, "O 2p": 4, "the rest": 1}, "shares_within_0.3_eV_of_the_conduction_band_bottom_percent": {"H 1s": 30, "As 4s": 23, "O 2p": 18, "N 2p": 1, "the rest": 27}, "shares_of_the_highest_filled_state_percent": {"N 2p": 95, "O 2p": 4, "the rest": 1}, "shares_of_the_lowest_empty_state_percent": {"H 1s": 32, "As 4s": 22, "O 2p": 17, "N 2p": 1, "the rest": 28}}, "ground_state": {"method": "r²SCAN+rVV10", "program": "our DFT code", "energy_above_hull_meV_per_atom": 56, "magnetic_order": "none"}, "notes_on_the_results": {"notes": ["The remaining notes are on the crystal's structure and ground state.", "Its volume ends 6% smaller than in the measured structure from which it began. The calculation leaves out thermal and zero-point expansion."]}, "run_times": {"this_property": ["Our DFT code, r²SCAN+rVV10 single point with density of states (68 atoms, 60 k-points, 350-point k-mesh for the density of states): 84 s on 16 vCPUs (AMD EPYC)."]}}